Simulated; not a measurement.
{"title": "A matched pair for the selective deposition of Mo: MoCl₅, with SiMe₃(NMe₂) as the inhibitor, on Mo(110) and on SiO₂", "precursor": "MoCl₅ [molybdenum pentachloride]", "inhibitor": "SiMe₃(NMe₂) [(dimethylamino)trimethylsilane]", "co-reactant": "H₂ [hydrogen]", "series": ["Selective deposition: MoCl₅ [molybdenum pentachloride], after SiMe₃(NMe₂) [(dimethylamino)trimethylsilane], on two surfaces. The first is each member in turn, and the second is amorphous SiO₂ with 4.1 OH per nm²", "Selective deposition: each precursor, after SiMe₃(NMe₂) [(dimethylamino)trimethylsilane], on two surfaces. The first is bare Mo(110), and the second is amorphous SiO₂ with 4.1 OH per nm²", "Selective deposition: MoCl₅ [molybdenum pentachloride], after each inhibitor, on two surfaces. The first is bare Mo(110), and the second is amorphous SiO₂ with 4.1 OH per nm²", "Selective deposition: MoCl₅ [molybdenum pentachloride], after SiMe₃(NMe₂) [(dimethylamino)trimethylsilane], on two surfaces. The first is bare Mo(110), and the second is each member in turn"], "method": "Plane-wave PAW DFT, on periodic slabs. Learned potentials quenched any glass and proposed the poses and paths, and r²SCAN+rVV10 refined the lowest, so it gives the structures, bond lengths and charges. The other functionals' energies are single points on those structures, with hybrids only where the slab has a gap. A lower pose or path may exist, and only a few sorts of first reaction were searched. On a layer those were up to three sorts at what is left of the surface, and one attack on the inhibitor.", "known_errors": "Such calculations failed our test of whether they predict a measured selectivity. A kinetic rule, which we fixed beforehand, turned their energies into a call of growth on one surface, on the other, or with no selectivity. It was right for 22 of 50 published cases (44%), where always saying “no selectivity” is right for 25. Of the 25 selective cases it got 6 and had 3 backwards, and it called 9 of the other 25 selective. Where all the functionals agreed it was right for 19 of 38. On 24 further cases it got 11, as does that same guess. This tests the slabs, the energies and that rule together, and says nothing of any one energy's accuracy. The simpler comparisons of rates that are given here weren't tested themselves, and neither they nor the methods' agreement should be read as a forecast of whether or where a film grows. Each surface is one small, ideal patch, which is taken to stay as it is. A rate is that of the most reactive site that was found, however scarce, so a face with few such sites can seem as reactive as one with many. Steps, grain boundaries, dirt, later reactions, the precursor's decomposition in the gas and the growth of nuclei are left out, so a ratio of first steps' rates isn't a film's selectivity. This method's transition states missed our check against measurements: r²SCAN+rVV10 put 18 of 19, mostly of small molecules on silicon and metals, lower against the gas than experiments do, and was off by 0.38 eV on average (76% of their mean size, or 3.7 decades in a rate at 250 °C), and rev-vdW-DF2 by 0.30 eV (59%). A second check judged r²SCAN+rVV10's mean errors by pass marks that we fixed beforehand. Its measurements are mostly of small molecules, and its desorptions mostly of weakly bound ones, near 200 K. The 55 free-energy barriers to desorption from metals were 22% off, mostly too high, which passes, but is no better than guessing one value for all (rev-vdW-DF2 was 30% off, mostly too low, and misses). Without Au and Ag r²SCAN+rVV10's error is 32%, which would miss. The 31 on bare oxides and graphite were 18% off, which passes (rev-vdW-DF2 was 29% off, and misses). The 20 prefactors of desorption were 1.5 decades off, mostly too high, which only just passes, but is no better than guessing one value for all. The 16 free-energy barriers to a first reaction on metals were 26% off, mostly too low, which misses (rev-vdW-DF2 was 26% off, mostly too low, and misses). The 14 free-energy barriers to a layer's decomposition on metals were 51% off, mostly too high, which misses, and is no better than guessing one value for all (rev-vdW-DF2 was 50% off, and misses). The worst was four times too high, in a perfect layer that left its fragments no free site, and 3 more layers gave no value. The 10 chances that a precursor reacts at a collision were 4.2 decades off, too high in 8, which misses, and is no better than guessing one value for all (rev-vdW-DF2 was 4.0 decades off, too high in 8, and misses). About half of those references are our estimates from the dose that saturates a face, whereas the calculation is for its best site. The 12 chances that H₂ or CH₄ reacts at a collision with a metal were 1.6 decades off, too high in 12, which passes (rev-vdW-DF2 was 1.0 decades off, too high in 10, and passes). The 43 full layers' densities were 27% off, which misses. On metals the outcome was right for 42 of 43 molecules that react on heating, and 18 of 27 that leave whole, which misses. Another 5 of its slowest cases hadn't ended. No rate was checked for a precursor of Mo, Ru or Hf, on a native oxide, or for any precursor on a layer. The SiO₂ slab isn't in its lowest form. The values here count from the slab as it was prepared, unless they say otherwise.", "definitions": "Energies are electronic ones, in eV, with no zero-point term. A binding energy, a top and a reaction energy count from the surface and the molecule apart, and are negative where they lie lower. A reaction's top is its highest saddle, or what stands in for one, and its products may lie higher still. Its barrier is that top above the whole molecule's bound state, as it's given. No barrier was searched between that state and the gas or a path's start, so the desorption barrier is taken as the binding's size. A reaction's values are those of the site where its path was followed, and its product may lie lower at another. A table of the fastest reaction's rates takes each method's own fastest at each temperature. But on a layer each reaction's way in from the gas was followed too, and gives the top where it's the harder step. A layer's loss counts from the intact layer, with any co-reactant apart. It's that of one of the better-held molecules, so a weaker one may go sooner, and the last ones later. A method that has no value for it is given r²SCAN+rVV10's in the fates. Those and the uptakes are a freshly dosed layer's, before any co-reactant. A star marks what is bound to the surface, and ·H a molecule or ligand that has taken up a hydrogen.", "rates": {"about": "Rates are by transition-state theory, from each named method's energies on r²SCAN+rVV10's structures, with a value for each temperature. The spread is the range of the methods' logarithms. rev-vdW-DF2 and optB88-vdW are close kin, so their agreement shows little. Gases are ideal, with their translation, rigid rotation, symmetry number and spin. Calculated vibrations are r²SCAN+rVV10's harmonic ones, of the whole molecule and of the surface's light atoms that it engages. A small imaginary one counts as real, and any under 50 cm⁻¹ is raised to that. Vibrations from the clean face are r²SCAN+rVV10's harmonic ones for the same sort of state without the inhibitor, so they leave out any entropy that crowding takes. Estimated vibrations come from a rule of ours, which turns a gas's rigid motions into soft vibrations and is fitted to calculated ones, so their prefactors are only typical ones. On 919 calculated states, most of them outside that fit, it misses the free energy's thermal part by 12% on average (about 13-fold in a rate at 280 °C), and by far more with bulky ligands, so it's shifted to match a like calculated state where there is one. Every site is taken to cover 0.2 nm², to match the calculated one, to ignore its neighbours and to trap each molecule that strikes it while it's empty. Desorption follows from that by detailed balance. “At once” marks a constant over kT/h, about 10¹³ s⁻¹, where this theory fails and no spread is given. A reaction's rate is how fast an unreacted site is converted for good, if that were its only reaction. A product can fall back until its by-product leaves, or until a further step uses it up, which is assumed to take a second. Only the time that a site spends unreacted is counted, so a rate can exceed that step's. A reaction with no barrier, whose product lies below the bound molecule, is taken straight from the gas, with no wait as that molecule, so its rate is an upper limit. A layer's group that leaves as a molecule counts as lost only once it's in the gas. An H atom that splits off an arriving molecule on a metal is assumed not to return. The rate includes the wait for a molecule, so it can't exceed the collisions, and methods that all reach that limit may still differ on the barrier. Tunnelling, other conformers and a weakly bound molecule's free gliding are left out, so the spread isn't the whole error. These are single steps on an ideal face, and not rates of growth.", "celsius": [250, 400, 550], "pressures_Pa": {"precursor": 10, "inhibitor": 100, "co-reactant": 100}}, "surfaces": {"Mo(110)": {"is": "bare Mo(110)", "work_function_eV": {"r²SCAN+rVV10": 4.74}}, "SiO₂": {"is": "amorphous SiO₂ with 4.1 OH per nm²", "note": "This is one patch of 1.5 nm² of one glass, whose sites differ from each other and from other patches'. It has strained small rings, and hollows about 5 Å deep.", "slab's_band_edges_from_the_vacuum_eV": {"r²SCAN+rVV10": {"highest_filled": -8.15, "lowest_empty": -1.93}, "HSE06-D3(BJ)": {"highest_filled": -9.09, "lowest_empty": -1.75}}}}, "precursor_on_the_clean_surfaces": {"Mo(110)": {"cell": "1.12 nm², 64 atoms before the gas, 3×3 k-points and 510 eV", "doubts": ["Some of these results are doubtful; see the notes after them."], "whole_molecule": {"held_by": "4 bonds between its Mo and the face's Mo and 8 bonds between its Cl and the face's Mo", "shortest_distances_Å": {"its Mo to the face's Mo": 2.58, "its Cl to the face's Mo": 2.41}, "its_most_stretched_bond": "Mo–Cl, by 16%", "bader_charge_of_the_bound_molecule_e": -1.8, "binding_energy_eV": {"r²SCAN+rVV10": -6.78, "rev-vdW-DF2": -6.31, "optB88-vdW": -6.23, "spread": "0.55 eV (8%)"}, "vibrations": "calculated", "desorption": {"log10_prefactor_per_second_at_400_C": 17.4, "log10_rate_constant_per_second": {"r²SCAN+rVV10": [-46.6, -32.3, -23.3], "rev-vdW-DF2": [-42.0, -28.8, -20.4], "optB88-vdW": [-41.3, -28.2, -19.9], "spread": [5.3, 4.1, 3.4]}}}, "fastest_reaction_by_r²SCAN+rVV10_at_400_C": {"equation": "MoCl₅ → MoCl₄* + Cl*", "doubts": ["Some of these results are doubtful; see the notes after them."], "sort": "scission of its Mo–Cl bond", "bader_charge_of_the_gas's_atoms_at_its_end_e": -2.19, "reaction_energy_eV": {"r²SCAN+rVV10": -7.56, "rev-vdW-DF2": -6.98, "optB88-vdW": -6.85, "spread": "0.71 eV (9%)"}, "vibrations": "calculated", "notes_on_the_results": {"doubts": ["No barrier was found on the path to its product, so its rate is an upper limit."]}}, "notes_on_the_results": {"doubts": ["The search for poses also met a reacted state (MoCl₅ → MoCl₃* + Cl* + Cl*) at about -7.7 eV in r²SCAN+rVV10, below the bound molecule and every product on the surface that is given. No path to it is given, so the molecule may be held more firmly than these values and rates suggest."]}}, "SiO₂": {"cell": "1.45 nm², 101 atoms before the gas, 1×1 k-points and 540 eV", "whole_molecule": {"held_by": "1 bond between its Mo and the face's O and 1 hydrogen bond between its Cl and the face's H", "shortest_distances_Å": {"its Mo to the face's O": 2.28, "its Cl to the face's H": 2.11}, "bader_charge_of_the_bound_molecule_e": -0.04, "binding_energy_eV": {"r²SCAN+rVV10": -1.08, "rev-vdW-DF2": -0.9, "optB88-vdW": -1.18, "HSE06-D3(BJ)": -1.15, "spread": "0.28 eV (26%)"}, "vibrations": "calculated", "desorption": {"log10_prefactor_per_second_at_400_C": 17.6, "log10_rate_constant_per_second": {"r²SCAN+rVV10": [8.3, 10.4, 11.7], "rev-vdW-DF2": [10.0, 11.7, 12.8], "optB88-vdW": [7.4, 9.7, 11.1], "HSE06-D3(BJ)": [7.6, 9.9, 11.3], "spread": [2.6, 2.0, 1.7]}}}, "fastest_reaction_by_r²SCAN+rVV10_at_400_C": {"equation": "O–H* + MoCl₅ → O–MoCl₄* + HCl", "doubts": ["Some of these results are doubtful; see the notes after them."], "sort": "exchange of its Cl with the face's O–H", "lengths_at_its_top_Å": {"O–H, parting": 1.83, "H–Cl, forming": 1.31, "Mo–O, forming": 1.96}, "reaction_energy_with_the_by_product_in_the_gas_eV": {"r²SCAN+rVV10": -0.2, "rev-vdW-DF2": -0.15, "optB88-vdW": -0.4, "HSE06-D3(BJ)": -0.35, "spread": "0.25 eV (125%)"}, "the_same_with_the_product_settled_to_a_lower_form_which_the_rates_do_not_use_eV": {"r²SCAN+rVV10": -0.67, "rev-vdW-DF2": -0.5, "optB88-vdW": -0.65, "HSE06-D3(BJ)": -0.72, "spread": "0.22 eV (33%)"}, "desorption_barrier_of_the_by_product_eV": {"r²SCAN+rVV10": 0.34, "rev-vdW-DF2": 0.31, "optB88-vdW": 0.4, "HSE06-D3(BJ)": 0.37, "spread": "0.09 eV (26%)"}, "vibrations": "calculated", "log10_prefactor_per_second_at_400_C": 13.3, "notes_on_the_results": {"doubts": ["Another proposed path, which might be lower, came to nothing in DFT."]}}, "other_reactions": [{"equation": "MoCl₅ → MoCl₄* + Cl*", "no_result": "DFT followed it, but its top, its product or its rate was unsound, so its values are left out. As calculated it wasn't clearly faster than those that are given, though it might be."}]}}, "inhibitor_on_the_clean_surfaces": {"Mo(110)": {"cell": "1.12 nm², 64 atoms before the gas, 3×3 k-points and 510 eV", "whole_molecule": {"held_by": "1 bond between its N and the face's Mo", "shortest_distances_Å": {"its N to the face's Mo": 2.45}, "its_most_stretched_bond": "Si–N, by 5%", "bader_charge_of_the_bound_molecule_e": -0.12, "binding_energy_eV": {"r²SCAN+rVV10": -1.33, "rev-vdW-DF2": -1.1, "optB88-vdW": -1.15, "spread": "0.23 eV (17%)"}, "vibrations": "calculated", "desorption": {"log10_prefactor_per_second_at_400_C": 18.3, "log10_rate_constant_per_second": {"r²SCAN+rVV10": [6.1, 8.9, 10.6], "rev-vdW-DF2": [8.4, 10.6, 12.0], "optB88-vdW": [7.9, 10.3, 11.7], "spread": [2.3, 1.7, 1.4]}}}, "fastest_reaction_by_r²SCAN+rVV10_at_400_C": {"equation": "SiMe₃(NMe₂) → C₅H₁₄NSi* + H*, by C–H scission", "doubts": ["Some of these results are doubtful; see the notes after them."], "sort": "scission of one of its C–H bonds", "lengths_at_its_top_Å": {"C–H, parting": 1.43}, "bader_charge_of_the_gas's_atoms_at_its_end_e": -1.11, "reaction_energy_eV": {"r²SCAN+rVV10": -2.35, "rev-vdW-DF2": -2.03, "optB88-vdW": -1.97, "spread": "0.38 eV (16%)"}, "vibrations": "calculated", "log10_prefactor_per_second_at_400_C": 12.0, "notes_on_the_results": {"doubts": ["By r²SCAN+rVV10 at 400 °C its H could return within a second, so its rate holds only if that H is carried off.", "Its reaction energy is that of a lower form of the product, to which no way was calculated."]}}, "other_reactions": [{"equation": "SiMe₃(NMe₂) → SiC₄H₁₂N* + CH₃*", "doubts": ["Some of these results are doubtful; see the notes after them."], "r²SCAN+rVV10": {"reaction_energy_eV": -2.36}, "notes_on_the_results": {"doubts": ["At 400 °C its product mostly falls back.", "Its reaction energy is that of a lower form of the product, to which no way was calculated."]}}, {"equation": "SiMe₃(NMe₂) → SiMe₃* + NMe₂*", "doubts": ["Some of these results are doubtful; see the notes after them."], "r²SCAN+rVV10": {"reaction_energy_eV": -2.42}, "notes_on_the_results": {"doubts": ["No path was found.", "On its path the molecule comes near its periodic image, so the values include that contact."]}}]}, "SiO₂": {"cell": "1.45 nm², 101 atoms before the gas, 1×1 k-points and 540 eV", "whole_molecule": {"held_by": "1 hydrogen bond between its N and the face's H", "shortest_distances_Å": {"its N to the face's H": 1.61}, "its_most_stretched_bond": "Si–N, by 3%", "bader_charge_of_the_bound_molecule_e": 0.12, "binding_energy_eV": {"r²SCAN+rVV10": -1.08, "rev-vdW-DF2": -1.06, "optB88-vdW": -1.3, "HSE06-D3(BJ)": -1.18, "ωB97M-V": -1.06, "spread": "0.24 eV (22%)"}, "vibrations": "calculated", "desorption": {"log10_prefactor_per_second_at_400_C": 18.2, "log10_rate_constant_per_second": {"r²SCAN+rVV10": [8.8, 10.9, 12.2], "rev-vdW-DF2": [9.0, 11.1, 12.4], "optB88-vdW": [6.7, 9.3, 10.9], "HSE06-D3(BJ)": [7.9, 10.2, 11.7], "ωB97M-V": [9.1, 11.1, 12.4], "spread": [2.4, 1.8, 1.5]}}}, "fastest_reaction_by_r²SCAN+rVV10_at_400_C": {"equation": "O–H* + SiMe₃(NMe₂) → O–SiMe₃* + HNMe₂", "doubts": ["Some of these results are doubtful; see the notes after them."], "sort": "exchange of its NMe₂ with the face's O–H", "lengths_at_its_top_Å": {"O–H, parting": 2.16, "H–N, forming": 1.02, "Si–O, forming": 1.93}, "reaction_energy_with_the_by_product_in_the_gas_eV": {"r²SCAN+rVV10": -0.99, "rev-vdW-DF2": -0.92, "optB88-vdW": -1.02, "HSE06-D3(BJ)": -1.01, "ωB97M-V": -1.0, "spread": "0.10 eV (10%)"}, "desorption_barrier_of_the_by_product_eV": {"r²SCAN+rVV10": 0.51, "rev-vdW-DF2": 0.47, "optB88-vdW": 0.66, "HSE06-D3(BJ)": 0.54, "ωB97M-V": 0.54, "spread": "0.19 eV (37%)"}, "vibrations": "calculated", "log10_prefactor_per_second_at_400_C": 12.1, "notes_on_the_results": {"doubts": ["An approximate top stands in for its transition state, so its rate is rough.", "Its top is a saddle that a separate search of ours found, and wasn't converged again here."]}}}}, "inhibitor_layers": {"Mo(110)": {"form": "a layer of SiC₅H₁₄N from SiMe₃(NMe₂), held by C–Mo and N–Mo bonds (SiMe₃(NMe₂) → SiC₅H₁₄N* + ½ H₂)", "molecules_in_the_cell": 3, "molecules_per_nm2": 2.0, "height_Å": 5.5, "bonds_to_the_face": {"C–Mo": {"for_each_molecule": 2.3, "mean_Å": 2.36}, "N–Mo": {"for_each_molecule": 1.0, "mean_Å": 2.44}}, "share_of_the_face_hidden_from_above": 0.82, "widest_opening_from_above_Å": 1.9, "widest_opening_with_one_missing_Å": 7.2, "energy_of_adding_the_first_eV": {"r²SCAN+rVV10": -1.64, "rev-vdW-DF2": -1.46, "optB88-vdW": -1.42, "spread": "0.22 eV (13%)"}, "loss_by_heat": {"equation": "C₅H₁₄NSi* → CH₂* + C₄H₁₂NSi*", "doubts": ["Only the scission of one of each molecule's Si–C bonds was searched. Its other bonds may part far sooner.", "Some of these results are doubtful; see the notes after them."], "reaction_energy_eV": {"r²SCAN+rVV10": -0.34, "rev-vdW-DF2": -0.27, "optB88-vdW": -0.13, "spread": "0.21 eV (62%)"}, "vibrations": "calculated and estimated", "log10_rate_of_crossing_its_top_per_molecule_per_second": {"r²SCAN+rVV10": [10.1, 10.6, 11.0], "rev-vdW-DF2": [10.3, 10.8, 11.1], "optB88-vdW": [9.4, 10.1, 10.5], "spread": [0.9, 0.7, 0.6]}, "notes_on_the_results": {"doubts": ["By r²SCAN+rVV10 at 400 °C its product mostly falls back, so its rate of crossing is an upper limit on its decomposing by this path.", "In C₅H₁₄NSi* → CH₂* + C₄H₁₂NSi* nothing was followed to the gas. Its products lie where the path ended, which may be far above their lowest places. So the molecule may decompose nearly as fast as it crosses that top."]}}, "loss_by_H₂": {"equation": "C₅H₁₄NSi* + H₂ → SiMe₃(NMe₂) + H*", "doubts": ["Some of these results are doubtful; see the notes after them."], "reaction_energy_with_the_by_product_in_the_gas_eV": {"r²SCAN+rVV10": 0.46, "rev-vdW-DF2": 0.46, "optB88-vdW": 0.58, "spread": "0.12 eV (26%)"}, "vibrations": "calculated", "notes_on_the_results": {"doubts": ["Its path passes through a minimum at -1.47 eV in r²SCAN+rVV10, and its rate includes the wait there, with another state's vibrations standing in for that minimum's.", "This is of H₂'s binding. The bound molecule has a bond far longer than in the gas (H–H, by 25%), so it's only loosely called whole.", "The layer is crowded, in that its weakest molecule gains 0.4 eV less than a lone one in r²SCAN+rVV10. Any one molecule's loss can relieve that, so a fast loss may only thin the layer."]}}}, "SiO₂": {"form": "a layer of SiC₃H₉ from SiMe₃(NMe₂), held by Si–O bonds, in place of some of the face's H (SiMe₃(NMe₂) + H* → SiC₃H₉* + C₂H₇N)", "molecules_in_the_cell": 4, "molecules_per_nm2": 2.8, "height_Å": 3.1, "bonds_to_the_face": {"Si–O": {"for_each_molecule": 1.0, "mean_Å": 1.67}}, "share_of_the_face_hidden_from_above": 0.79, "widest_opening_from_above_Å": 3.2, "widest_opening_with_one_missing_Å": 5.1, "face's_protons_left_in_the_cell": {"O–H": 2}, "energy_of_adding_the_first_eV": {"r²SCAN+rVV10": -1.06, "rev-vdW-DF2": -0.97, "optB88-vdW": -1.11, "HSE06-D3(BJ)": -1.12, "ωB97M-V": -1.06, "spread": "0.15 eV (14%)"}, "loss_by_heat": {"equation": "C₃H₉OSi* + H* → C₃H₁₀OSi", "doubts": ["Some of these results are doubtful; see the notes after them."], "reaction_energy_with_the_by_product_in_the_gas_eV": {"r²SCAN+rVV10": 2.16, "rev-vdW-DF2": 1.95, "optB88-vdW": 2.21, "HSE06-D3(BJ)": 2.31, "ωB97M-V": 2.17, "spread": "0.36 eV (17%)"}, "vibrations": "calculated and estimated", "log10_rate_per_molecule_per_second": {"r²SCAN+rVV10": [-1.4, 2.0, 4.1], "rev-vdW-DF2": [-0.4, 2.7, 4.7], "optB88-vdW": [-1.5, 2.2, 4.3], "HSE06-D3(BJ)": [-2.5, 1.3, 3.5], "ωB97M-V": [-1.7, 1.8, 3.9], "spread": [2.1, 1.4, 1.2]}, "notes_on_the_results": {"doubts": ["Its top has no imaginary vibration among the atoms that were moved, so it's very flat, or needs more of the face to move.", "A path with a saddle 0.28 eV lower was passed over, for its poorer product or its other stages.", "The step C₃H₉OSi* + H* → C₃H₁₀OSi uses up a cell's 2 remaining acidic H, so by itself it can take at most 2 of its 4 molecules, and only thins the layer.", "The layer is crowded, in that its weakest molecule gains 0.4 eV less than a lone one in r²SCAN+rVV10. Any one molecule's loss can relieve that, so a fast loss may only thin the layer."]}}, "loss_by_H₂": {"equation": "C₃H₉Si* + H₂ → C₃H₁₀Si + H*", "doubts": ["Some of these results are doubtful; see the notes after them."], "reaction_energy_with_the_by_product_in_the_gas_eV": {"rev-vdW-DF2": 1.13, "optB88-vdW": 1.4, "HSE06-D3(BJ)": 1.21, "ωB97M-V": 1.29}, "vibrations": "calculated", "notes_on_the_results": {"doubts": ["The layer is crowded, in that its weakest molecule gains 0.4 eV less than a lone one in r²SCAN+rVV10. Any one molecule's loss can relieve that, so a fast loss may only thin the layer."]}}}}, "precursor_on_a_full_layer": {"SiO₂": {"note": "These take the layer as given, though r²SCAN+rVV10 doesn't show it to stay at 400 or 550 °C.", "cell": "1.45 nm², with 149 atoms in the slab and its layer, 1×1 k-points and a cutoff of 540 eV", "not_searched": ["The clean face's reaction MoCl₅ → MoCl₄* + Cl* wasn't searched here."], "whole_molecule": {"held_by": "no bond or hydrogen bond, going by distances", "shortest_distances_Å": {"its Cl to an inhibitor's H": 2.87}, "height_of_its_Mo_above_the_undisturbed_layer's_highest_heavy_atom_Å": 1.3, "bader_charge_of_the_bound_molecule_e": -0.01, "binding_energy_eV": {"r²SCAN+rVV10": -0.56, "rev-vdW-DF2": -0.51, "optB88-vdW": -0.76, "HSE06-D3(BJ)": -0.73, "spread": "0.25 eV (45%)"}, "vibrations": "estimated", "desorption": {"log10_rate_constant_per_second": {"r²SCAN+rVV10": [12.5, "at once", "at once"], "rev-vdW-DF2": [13.0, "at once", "at once"], "optB88-vdW": [10.6, 12.0, 12.8], "HSE06-D3(BJ)": [10.9, 12.2, 12.9], "spread": [2.4, null, null]}}}, "fastest_reaction_by_r²SCAN+rVV10_at_400_C": {"equation": "O–[C₃H₉Si]* + MoCl₅ → O–MoCl₄* + [C₃H₉Si]Cl, where the inhibitor's group is in square brackets", "sort": "an attack across the Si–O bond that anchors the inhibitor", "lengths_at_its_top_Å": {"Si–O, parting": 2.84, "Si–Cl, forming": 3.61, "Mo–O, forming": 1.97}, "reaction_energy_with_the_by_product_in_the_gas_eV": {"r²SCAN+rVV10": 0.11, "rev-vdW-DF2": 0.23, "optB88-vdW": 0.24, "HSE06-D3(BJ)": 0.0, "spread": "0.24 eV (218%)"}, "desorption_barrier_of_the_by_product_eV": {"r²SCAN+rVV10": 0.28, "rev-vdW-DF2": 0.19, "optB88-vdW": 0.57, "HSE06-D3(BJ)": 0.31, "spread": "0.38 eV (136%)"}, "vibrations": "estimated", "log10_prefactor_per_second_at_400_C": 12.2}, "other_reactions": [{"equation": "O–H* + MoCl₅ → O–MoCl₄* + HCl", "doubts": ["Some of these results are doubtful; see the notes after them."], "r²SCAN+rVV10": {"reaction_energy_with_the_by_product_in_the_gas_eV": 0.57}, "notes_on_the_results": {"doubts": ["Its saddle wasn't followed down to the reactants and the products."]}}]}}, "precursor_on_a_layer_with_one_molecule_missing": {"Mo(110)": {"note": "These take the layer as given, though r²SCAN+rVV10 doesn't show it to stay at 250 or 400 or 550 °C.", "cell": "1.54 nm², with 130 atoms in the slab and its layer, 2×2 k-points and a cutoff of 510 eV", "not_searched": ["No further reaction was searched, since in the learned potential the precursor reacts freely with the face itself."], "whole_molecule": {"held_by": "bonding of its Mo to the face's Mo and bonding of its Cl to the face's Mo", "shortest_distances_Å": {"its Cl to the face's Mo": 2.45, "its Mo to the face's Mo": 2.63}, "height_of_its_Mo_above_the_undisturbed_layer's_highest_heavy_atom_Å": -2.5, "bader_charge_of_the_bound_molecule_e": -1.97, "binding_energy_eV": {"r²SCAN+rVV10": -7.35, "rev-vdW-DF2": -6.75, "optB88-vdW": -6.74, "spread": "0.61 eV (8%)"}, "vibrations": "estimated", "desorption": {"log10_prefactor_per_second_at_400_C": 18.1, "log10_rate_constant_per_second": {"r²SCAN+rVV10": [-51.4, -35.9, -26.1], "rev-vdW-DF2": [-45.7, -31.4, -22.4], "optB88-vdW": [-45.6, -31.4, -22.4], "spread": [5.8, 4.5, 3.7]}}}, "fastest_reaction_by_r²SCAN+rVV10_at_400_C": {"equation": "MoCl₅ → MoCl₄* + Cl*", "doubts": ["Some of these results are doubtful; see the notes after them."], "sort": "scission of its Mo–Cl bond", "reaction_energy_eV": {"r²SCAN+rVV10": -7.4, "rev-vdW-DF2": -6.86, "optB88-vdW": -6.82, "spread": "0.58 eV (8%)"}, "vibrations": "from the clean face and estimated", "notes_on_the_results": {"doubts": ["No barrier was found on the path to its product, so its rate is an upper limit.", "That nothing hinders its way from the gas is the learned potential's finding alone."]}}, "other_reactions": [{"equation": "MoCl₅ → its products* (Mo–Cl parted)", "doubts": ["Some of these results are doubtful; see the notes after them."], "r²SCAN+rVV10": {"reaction_energy_eV": -7.59}, "notes_on_the_results": {"doubts": ["No barrier was found.", "That nothing hinders its way from the gas is the learned potential's finding alone."]}}]}, "SiO₂": {"note": "These take the layer as given, though r²SCAN+rVV10 doesn't show it to stay at 400 or 550 °C.", "cell": "1.45 nm², with 137 atoms in the slab and its layer, 1×1 k-points and a cutoff of 540 eV", "not_searched": ["The clean face's reaction MoCl₅ → MoCl₄* + Cl* wasn't searched here."], "whole_molecule": {"held_by": "no bond or hydrogen bond, going by distances", "shortest_distances_Å": {"its Cl to the face's Si": 3.53}, "height_of_its_Mo_above_the_undisturbed_layer's_highest_heavy_atom_Å": 0.4, "bader_charge_of_the_bound_molecule_e": 0.0, "binding_energy_eV": {"r²SCAN+rVV10": -0.66, "rev-vdW-DF2": -0.58, "optB88-vdW": -0.86, "HSE06-D3(BJ)": -0.81, "spread": "0.28 eV (42%)"}, "vibrations": "estimated", "desorption": {"log10_prefactor_per_second_at_400_C": 16.5, "log10_rate_constant_per_second": {"r²SCAN+rVV10": [11.6, 12.7, "at once"], "rev-vdW-DF2": [12.4, "at once", "at once"], "optB88-vdW": [9.6, 11.2, 12.2], "HSE06-D3(BJ)": [10.1, 11.6, 12.5], "spread": [2.8, null, null]}}}, "fastest_reaction_by_r²SCAN+rVV10_at_400_C": {"equation": "O–H* + MoCl₅ → O–MoCl₄* + HCl", "sort": "exchange of its Cl with the face's O–H", "lengths_at_its_top_Å": {"O–H, parting": 1.31, "H–Cl, forming": 1.47, "Mo–O, forming": 1.99}, "reaction_energy_with_the_by_product_in_the_gas_eV": {"r²SCAN+rVV10": 0.12, "rev-vdW-DF2": 0.32, "optB88-vdW": 0.11, "HSE06-D3(BJ)": 0.03, "spread": "0.29 eV (242%)"}, "vibrations": "calculated and from the clean face and estimated", "log10_prefactor_per_second_at_400_C": 12.1, "notes_on_the_results": {"doubts": ["In DFT its products didn't keep the equation's bonds while they lay together on the surface, so only their energy apart is given."]}}, "other_reactions": [{"equation": "O–[C₃H₉Si]* + MoCl₅ → O–MoCl₄* + [C₃H₉Si]Cl, where the inhibitor's group is in square brackets", "doubts": ["Some of these results are doubtful; see the notes after them."], "r²SCAN+rVV10": {"reaction_energy_with_the_by_product_in_the_gas_eV": -0.05}, "notes_on_the_results": {"doubts": ["Its saddle wasn't followed down to the reactants and the products."]}}]}}, "comparison": {"about": "These are calculated steps on ideal slabs, and no forecast of whether or where a film grows, even where the methods agree. A rule that we built on such steps called 22 of 50 published cases of selective deposition rightly (44%), where always saying “no selectivity” gets 25. What follows comes from the same states as the rates above. The precursor's uptake is how often an empty site gains it for at least a second. Where the bound molecule stays that long, every collision is assumed to count, less any that a calculated saddle before that state turns back. Otherwise it's the collisions times the chance of its likeliest reaction that leaves its central atom there. It has a range where a product can fall back or carry that atom off, or where the whole molecule, if it ignored its neighbours, would fill most sites but leaves within a second, as the further step that uses that state up takes a second or no time. Where r²SCAN+rVV10 has a by-product leave within that second, its calculated exit is the further step, and gives no range. By our own criterion the inhibitor stays where a lone molecule takes the layer's form within 100 s at 100 Pa, and then can't return to the gas within a second. A form that loses an H to a metal, or an acidic one to a bare metallic nitride's N or a metal's adsorbed O (whose hop to the metal is assumed), stays instead unless it's over 0.2 eV uphill in free energy, with that H adsorbed or gone as H₂ at 0.1 Pa, and always where we lack the H's energy. The layer is then taken to be complete, unless heat removes one of its molecules, or takes one over the top of a scission on a metal (other than a β hydrogen's), within a second, which may only thin it, and the precursor then has no rate. Nor has it where a form that wouldn't last crosses such a top, or loses one of two fragments other than H, sooner than it returns to the gas. Otherwise, where no form stays the surface is taken to be clean, though a few molecules may still break there, and where only another form does, whose layer wasn't calculated, the precursor has no rate. A layer is full by our own cut-off on what a further molecule gains, and a missing molecule's site is as it was before the inhibitor came. Further bonds, cross-links and reactions of a molecule's leftover ligands are left out, and only a few sorts of loss were searched. A form that has given off a by-product is assumed not to return, though on a hydroxylated oxide it might, by taking a neighbouring OH's proton.", "the_inhibitor's_fate": {"Mo(110)": {"note": "These leave out a possible way of decomposing, which wasn't searched.", "r²SCAN+rVV10": ["thins or decomposes", "thins or decomposes", "thins or decomposes"], "rev-vdW-DF2": ["thins or decomposes", "thins or decomposes", "thins or decomposes"], "optB88-vdW": ["thins or decomposes", "thins or decomposes", "thins or decomposes"]}, "SiO₂": {"r²SCAN+rVV10": ["stays", "is thinned by heat", "is thinned by heat"], "rev-vdW-DF2": ["stays", "is thinned by heat", "is thinned by heat"], "optB88-vdW": ["stays", "is thinned by heat", "is thinned by heat"], "HSE06-D3(BJ)": ["stays", "is thinned by heat", "is thinned by heat"], "ωB97M-V": ["stays", "is thinned by heat", "is thinned by heat"]}}, "log10_of_the_precursor's_uptake_on_Mo(110)_over_that_on_SiO₂": {"without the inhibitor": {"r²SCAN+rVV10": [1.0, 1.8, 2.2], "rev-vdW-DF2": [2.0, 2.5, 2.8], "optB88-vdW": [0.0, 0.4, 1.0], "spread": [2.0, 2.1, 1.8]}}, "at_400_C": {"without the inhibitor": "By r²SCAN+rVV10, on Mo(110) the precursor binds by 6.8 eV and stays, and is assumed to be taken up at every collision, which is an upper limit, as any barrier on its way in is left out. On SiO₂ the precursor is taken up by reacting (O–H* + MoCl₅ → O–MoCl₄* + HCl), at about 10^2 s⁻¹. On SiO₂ that reaction may have an easier way than the one that is given, so the rate may be too low. Its calculated uptake is at least tenfold faster on Mo(110) by r²SCAN+rVV10 and rev-vdW-DF2, but within tenfold on the two by optB88-vdW. It's over 1 s⁻¹ on both by all 3 methods."}}}